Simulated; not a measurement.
{"formula": "AlSiO3", "space_group": "P-31m", "property": "quasiparticle band gap", "method": {"name": "G₀W₀ from r²SCAN, without phonons or spin–orbit coupling", "program": "dft", "known_error": "In our tests on 11 crystals to which it gave over 7 eV, G₀W₀ from r²SCAN missed the measured band gap by 0.45 eV on average and by up to 0.9, and was too wide in all five oxides and too narrow in three of four fluorides."}, "notes": ["Excitons absorb light below this gap: by some tens of meV in a covalent semiconductor, by up to several tenths of an eV in an oxide, and by 1 to 4 eV where molecular ions or separate groups, such as NO₂⁻ or VO₄³⁻, hold them.", "The DFT code gives the quasiparticle levels, and our own scripts extrapolate them in plane waves and k-points and interpolate them onto a denser mesh of k-points.", "Coordinates of k are in the reciprocal axes of the conventional cell."], "caution": "Some of these results are doubtful; see the notes after them.", "values": {"band_gap_eV": 8.44, "gap_type": "indirect", "valence_top_at": "A", "conduction_bottom_at": "M", "least_direct_gap_eV": 8.85, "least_direct_gap_at": "near k = (0.66, −0.32, 0.3)", "numerical_error_eV": 0.08, "quasiparticle_weight_at_valence_top": 0.82, "quasiparticle_weight_at_conduction_bottom": 0.85, "gap_between_the_same_states_in_r²SCAN_eV": 5.89, "gap_between_the_same_states_with_bare_exchange_eV": 14.3}, "structure": {"cell": {"a": 4.712, "c": 5.587}, "sites": [["Al", "2c", "1/3", "2/3", 0], ["Si", "2e", 0, 0, 0.292], ["O", "6k", 0.33, 0, 0.1871]], "relaxed_in": "r²SCAN", "starting_structure": "a calculated one from the Alexandria database"}, "ground_state": {"method": "r²SCAN", "program": "dft", "energy_above_hull_meV_per_atom": 82, "band_gap_eV": 5.89, "magnetic_order": "none"}, "notes_on_the_results": {"notes": ["Those differ slightly, which adds to the error of any difference between the runs, and can by itself fail a check.", "On 64 k-points, with the screening and the empty bands cut off at 100 eV, G₀W₀'s gap is an unconverged 8.02 eV. Extrapolating the mesh, from 24 and 64 points, changes that by −0.01 eV. Extrapolating the basis, by runs with harder PAW files and cutoffs of up to 260 eV on a coarser mesh, and by a remainder that is fitted to higher cutoffs in small cells, changes it by +0.43 eV. The numerical error is about ±0.08 eV, mostly from the basis.", "Leaving out phonons usually makes so wide a gap wider than the real one, but G₀W₀ itself can fall short here, and the two errors then partly cancel: against measured gaps with the phonons' narrowing removed, G₀W₀ from r²SCAN was 0.3 eV too narrow in MgO and 0.9 in LiF."]}, "run_times": {"this_property": ["G₀W₀@r²SCAN quasiparticle energies with their ground state, 3 runs (10 atoms, 269 bands, 100 eV screening cutoff): from 8 s (2×2×2 k-mesh) to 26 s (4×4×4 k-mesh) on 4 vCPUs, summing to 47 s.", "G₀W₀@r²SCAN quasiparticle energies with their ground state, 3 runs (10 atoms, 2×2×2 k-mesh): from 33 s (295 bands, 105 eV screening cutoff) to 4.8 min (1,056 bands, 260 eV screening cutoff) on 4 vCPUs, summing to 6.7 min.", "r²SCAN single point with band energies (10 atoms, 100 k-points, bands at 12 k-points): 5 s on 4 vCPUs (Intel Xeon).", "Together these used 30 vCPU-minutes."]}}